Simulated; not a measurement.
{"formula": "Ba3AlSn2", "space_group": "Pnma", "property": "electric field gradients and quadrupole couplings", "method": {"name": "r²SCAN", "program": "dft", "known_error": "In our tests on 74 crystals, none a known magnet or with a U, 83 quadrupole couplings lay typically 10% from the measured ones, but small ones can be far off, and in four salts with nearly degenerate d orbitals Fe's Mössbauer splittings were mostly 1.6 to 3 times too large."}, "notes": ["The gradients are for atoms at rest. Vzz is the tensor's principal value of largest size. A coupling is the size of eQVzz/h, for the isotope's tabulated quadrupole moment Q (Stone, IAEA, INDC(NDS)-0833, 2021). A site's number counts its element's sites in the structure's order.", "Spin–orbit coupling is left out, which can move the gradients at and beside Sn. In our tests it moved some heavy elements' by next to nothing, and Bi's in Bi₂Se₃ by over half.", "The gradients are those of the magnetic state, whose order, uneven filling of the orbitals or slight distortion can give a site a gradient or an asymmetry that the structure's symmetry forbids. Where it makes a site's atoms differ, the largest is given. An NQR line leaves out the hyperfine field of that order, which would split it."], "caution": "Some of these results are doubtful; see the notes after them.", "values": {"sites": {"Ba1": {"Vzz_1e21_V_per_m2": 4.83, "asymmetry": 0.88, "isotope": "137Ba", "quadrupole_coupling_size_MHz": 27.6, "highest_NQR_line_MHz": 15.4}, "Ba2": {"Vzz_1e21_V_per_m2": -5.57, "asymmetry": 0.7, "isotope": "137Ba", "quadrupole_coupling_size_MHz": 31.8, "highest_NQR_line_MHz": 17.2}, "Ba3": {"Vzz_1e21_V_per_m2": 12.0, "asymmetry": 0.25, "isotope": "137Ba", "quadrupole_coupling_size_MHz": 68.7, "highest_NQR_line_MHz": 34.7}, "Al": {"Vzz_1e21_V_per_m2": 0.62, "asymmetry": 0.53, "Vzz_axis": "at 87° to its shortest bond (to Sn)", "isotope": "27Al", "quadrupole_coupling_size_MHz": 2.21, "highest_NQR_line_MHz": 0.632}, "Sn1": {"Vzz_1e21_V_per_m2": -13.8, "asymmetry": 0.67}, "Sn2": {"Vzz_1e21_V_per_m2": 12.9, "asymmetry": 0.48}}}, "structure": {"cell": {"a": 13.806, "b": 4.844, "c": 14.174}, "sites": [["Ba", "4c", 0.0708, 0.25, 0.1169], ["Ba", "4c", 0.1936, 0.25, 0.7989], ["Ba", "4c", 0.3784, 0.25, 0.0564], ["Al", "4c", 0.1415, 0.25, 0.3599], ["Sn", "4c", 0.3003, 0.25, 0.4808], ["Sn", "4c", 0.4595, 0.25, 0.8173]], "relaxed_in": "r²SCAN", "starting_structure": "a calculated one from the Alexandria database"}, "ground_state": {"method": "r²SCAN", "program": "dft", "energy_above_hull_meV_per_atom": 55, "magnetic_order": "antiferromagnetic"}, "notes_on_the_results": {"notes": ["By Löwdin's projections, Al's p orbital along the axis of Vzz holds 0.77 electrons, and the two across it 0.69 each on average. These counts move charge from anions to cations, so they compare only between sites with like neighbours, and to about 0.03 electron. In our tests an imbalance of under 0.2 electron followed the gradient poorly.", "At Ba1, Ba2, Ba3, Sn1 and Sn2, a coarser mesh of k-points may change the gradient by up to a quarter, or by 0.04 × 10²¹ V/m² where it is small.", "Where the asymmetry is near 1, Vzz's sign and axis say little.", "The remaining notes are on the crystal's structure and ground state.", "Only some starts reach its moments, and DFT often gives such a metal moments that the real one lacks, so this one's may not be real."]}, "run_times": {"this_property": ["r²SCAN single point with electric field gradients, 2 runs (48 atoms, spin-polarised): 7.1 min (36 k-points) and 11 min (54 k-points) on 16 vCPUs (Intel Xeon).", "r²SCAN single point (48 atoms, 54 k-points, spin-polarised): 5.8 min on 16 vCPUs (AMD EPYC).", "Together these used 6.4 vCPU-hours."]}}